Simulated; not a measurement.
{"formula": "Fe3(BO3)F3", "space_group": "P6_3/m", "property": "altermagnetism and spin splitting", "method": {"name": "r²SCAN+U (U = 2.5 eV on Fe)", "program": "dft", "known_error": "Its classing of a given order agreed with a second analysis for all 137 antiferromagnets in our tests, so it is as sure as the calculated order and structure."}, "notes": ["In the calculated order, spins are opposed in all of the Fe–Fe pairs at 3.12 Å and in none at 3.34 Å. The real crystal's pattern can be another.", "The remaining notes are on the crystal's structure and ground state.", "In our tests on oxides, the gap in r²SCAN with a U missed measured ones by 0.5 eV on average, and was about as often too wide as too narrow.", "r²SCAN+U can choose the wrong magnetic order, or give one to a crystal that really has none."], "caution": "The crystal's structure or ground state is in some doubt; see the notes after the results.", "structure": {"cell": {"a": 8.887, "c": 3.342}, "sites": [["Fe", "6h", 0.3691, 0.0306, 0.25], ["B", "2c", "1/3", "2/3", 0.25], ["O", "6h", 0.1553, 0.6007, 0.25], ["F", "6h", 0.2947, 0.2064, 0.25]], "relaxed_in": "r²SCAN+U (U = 2.5 eV on Fe)", "starting_structure": "a calculated one from the Open Quantum Materials Database"}, "values": {"is_altermagnet": false, "largest_spin_moment_within_a_sphere_μB": 3.41}, "ground_state": {"method": "r²SCAN+U", "program": "dft", "energy_above_hull_meV_per_atom": 0, "magnetic_order": "antiferromagnetic"}, "notes_on_the_results": {"notes": ["It isn't an altermagnet, since an inversion takes one spin's atoms to the other's, which makes the two spins' bands the same at every k-point. None of the orders that were searched is one.", "The remaining notes are on the crystal's structure and ground state.", "The lowest calculated mixture of competing phases rests on the fitted energy of Fe, with which that metal's compounds are usually off by 0.1 eV for each of its atoms, and seldom by over 0.3. Alloys and other metal-rich compounds of Fe are left out in r²SCAN+U, and one of them might lower the mixture."]}}